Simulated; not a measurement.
{"molecule": "InCl2(OPh)", "what": "The cross section and rate for the ionisation of dichloro(phenoxo)indium by electrons, with its polarisability, in the gas", "formula": "C6H5Cl2InO", "ligands": {"OPh": "phenoxo"}, "about": "Each species is calculated as one molecule in vacuum, in its lowest form found. Molecules are chosen to fill series, and some have never been made.", "series": ["The ions of MCl2(OPh), in the gas", "The ions of InCl2X, in the gas"], "method": {"structure": "The lowest form found of the neutral, a singlet, from starts that the learned potential OrbMol-v2 proposed. It was relaxed in ωB97X-D3(BJ), in PySCF.", "cross_section": "The binary-encounter-Bethe (BEB) model of Kim and Rudd (Phys. Rev. A 50, 3954), a formula with no fitted constant, on the binding and kinetic energies of Hartree–Fock orbitals from PySCF 2.15.1. Those are in def2-TZVP. The level with the largest share (98%) of the orbital that ωB97X-D3(BJ)'s ion lacks is moved to ωB97M-V's vertical ionisation energy, as is any that lies above that, and the others keep Hartree–Fock's energies, which are often too deep. The rates depend strongly on those levels, so they're rougher than the peak. It's the total over all the ions that a collision gives, but leaves out excitation followed by autoionisation. Orbitals of like energies are listed together. Atoms beyond Ne have that basis uncontracted, and SBKJC core potentials, after Huo and Kim (Chem. Phys. Lett. 319, 576). Ionisation from those cores is left out.", "on_G₀W₀'s_levels": "The same sum, on ωB97X-D3(BJ)'s orbitals in that basis, with their binding energies from PySCF's G₀W₀ (density-fitted, by analytic continuation), and with no level moved. Each estimates a band of the photoelectron spectrum, without spin–orbit coupling, though beyond about 20 eV a real band often breaks up into satellites. Levels that DFT puts deeper than 40 eV only keep DFT's energies, and are marked so. A level's make-up is Löwdin's, in the free atoms' orbitals.", "dipole_and_polarisability": "ωB97M-V without its VV10 term, in PySCF, with all electrons in x2c-TZVPPall and diffuse functions. The polarisability is the electronic part alone, from the dipole in small static fields."}, "checks_against_measurements": ["On 13 measured peak cross sections of main-group molecules (etchants, CO2 and halides of Si, Ga, Ge and Sn), BEB on Hartree–Fock's levels is off by a mean of 1.54 Å² (20.6%), and it misses the limits that were set beforehand (20% in values, 50% in their differences, and 85% of those with the right sign). Its mean signed error is -9.8%, and its largest is 3.71 Å². Its differences between related molecules are 38% off, and 10 of the 11 that are clearly not zero have the right sign. On those 13, BEB on G₀W₀'s levels is off by 22.7%, and misses the limits too. On 7 more (alcohols, oxides of nitrogen and C2H2), which are too few to judge, the two are off by 12.5% and 20.6%, or 16.1% and 19.5% with a rough value for SiMe4.", "The rates, and the cross sections away from the peak, aren't checked.", "On 240 measured photoelectron bands up to 20 eV, of 50 small closed-shell molecules with no metal (matched in order), G₀W₀ is off by a mean of 0.24 eV (1.6%) and at most 1.0 eV, which passes the limit of 3% that was set beforehand. On 58 measured first bands of closed shells, many with heavy atoms, G₀W₀ is off by a mean of 0.15 eV (1.3%) and at most 0.5 eV, which passes the limit of 3% that was set beforehand. Radicals' aren't checked.", "On 16 measured polarisabilities (of hydrides, halides, three metallocenes and OsO4), ωB97M-V is off by a mean of 0.31 Å³ (3.6%), which passes the limit of 6% that was set beforehand, as do its trends. It had no case like this one, so this counts as unchecked."], "vertical_ionisation_energy_eV": {"ωB97M-V": 8.44, "PBE0-D3(BJ)": 8.38, "r²SCAN-D4": 8.32, "B2GP-PLYP-D3(BJ)": 8.52}, "Hartree–Fock_orbitals_[binding_eV,kinetic_eV,electrons]": [[8.6, 34.3, 2, "moved to the ionisation energy"], [9.4, 28.0, 2], [12.6, 42.5, 2], [12.8, 24.6, 4], [13.1, 31.3, 4], [13.3, 26.9, 2], [13.7, 26.6, 2], [14.1, 38.2, 2], [14.3, 44.0, 2], [15.3, 30.8, 2], [16.1, 37.2, 4], [16.6, 36.2, 2], [17.7, 41.2, 2], [18.1, 39.9, 2], [19.2, 33.9, 2], [22.1, 43.9, 2], [22.8, 38.9, 2], [27.1, 49.9, 2], [27.7, 42.4, 2], [28.6, 56.8, 4], [30.1, 119.0, 6], [31.0, 78.5, 4], [31.2, 47.1, 2], [37.2, 69.8, 2], [99.5, 89.6, 6], [146.7, 59.6, 2], [306.1, 435.9, 12], [559.8, 794.4, 2]], "BEB_cross_section_Å²": {"10 eV": 0.403, "12 eV": 1.12, "15 eV": 3.13, "20 eV": 7.84, "30 eV": 14.7, "50 eV": 20.9, "70 eV": 22.5, "100 eV": 22.1, "200 eV": 17.9, "500 eV": 10.7, "1000 eV": 6.58}, "its_peak": {"eV": 78, "Å²": 22.6}, "BEB_rate_coefficient_for_Maxwellian_electrons_m³_per_s": {"kT = 2 eV": {"value": 6.5e-16, "with_the_methods'_highest_and_lowest_ionisation_energies": [6.3e-16, 6.7e-16]}, "kT = 3 eV": {"value": 4.7e-15, "with_the_methods'_highest_and_lowest_ionisation_energies": [4.6e-15, 4.8e-15]}, "kT = 5 eV": {"value": 2.9e-14, "with_the_methods'_highest_and_lowest_ionisation_energies": [2.9e-14, 2.9e-14]}, "kT = 10 eV": {"value": 1.5e-13, "with_the_methods'_highest_and_lowest_ionisation_energies": [1.5e-13, 1.5e-13]}}, "on_G₀W₀'s_levels": {"G₀W₀_levels_[binding_eV,kinetic_eV,electrons,make-up]": [[8.6, 39.1, 2, "78% C 2p"], [9.4, 30.1, 2, "98% C 2p"], [11.2, 52.2, 2, "46% O 2p, 23% C 2p"], [12.0, 25.0, 4, "98% Cl 3p"], [12.2, 30.7, 6, "56% Cl 3p, 23% C 2p"], [12.8, 40.2, 4, "54% C 2p, 21% H 1s"], [12.9, 28.1, 2, "76% Cl 3p"], [14.0, 31.7, 2, "35% C 2p, 34% Cl 3p"], [14.5, 34.5, 2, "66% C 2p, 20% H 1s"], [14.6, 38.1, 2, "46% C 2p, 20% O 2p"], [15.1, 34.0, 2, "45% C 2p"], [15.7, 41.3, 2, "72% C 2p"], [16.4, 38.6, 2, "35% C 2p"], [17.4, 35.3, 2, "47% C 2p"], [19.4, 44.8, 2, "45% C 2p, 26% C 2s"], [20.0, 39.5, 2, "51% C 2p, 28% C 2s"], [23.1, 52.2, 2, "49% C 2s, 29% C 2p"], [23.7, 43.3, 2, "59% C 2s, 27% C 2p"], [24.6, 70.9, 4, "48% In 4d, 44% Cl 3s"], [26.0, 109.5, 2, "83% In 4d"], [26.3, 120.8, 4, "99% In 4d"], [26.5, 47.7, 2, "58% C 2s"], [26.6, 62.4, 4, "48% In 4d, 42% Cl 3s"], [31.2, 70.2, 2, "61% O 2s"], [87.0, 89.8, 6, "100% In 4p", "DFT's"], [130.1, 60.4, 2, "99% In 4s", "DFT's"], [280.1, 435.4, 12, "99% C 1s", "DFT's"], [523.5, 793.8, 2, "100% O 1s", "DFT's"]], "BEB_cross_section_Å²": {"10 eV": 0.345, "12 eV": 1.08, "15 eV": 4.01, "20 eV": 9.62, "30 eV": 17.5, "50 eV": 24.2, "70 eV": 25.7, "100 eV": 25.1, "200 eV": 20.2, "500 eV": 12.0, "1000 eV": 7.34}, "its_peak": {"eV": 75, "Å²": 25.8}, "BEB_rate_coefficient_for_Maxwellian_electrons_m³_per_s": {"kT = 2 eV": 7.3e-16, "kT = 3 eV": 5.6e-15, "kT = 5 eV": 3.5e-14, "kT = 10 eV": 1.8e-13}, "agreement": "Its first level, at 8.55 eV, is 1% above ωB97M-V's vertical ionisation energy. Its peak is 14% above that on Hartree–Fock's levels, and its rate at kT = 3 eV is 19% above theirs."}, "in_ωB97M-V": {"dipole_moment_D": 0.89, "mean_polarisability_Å³": 20.3}, "atoms_in_ωB97X-D3(BJ)_Å": "In 0.000 0.000 0.000; Cl -1.134 -1.684 1.044; Cl -0.279 2.176 0.646; C 2.254 0.172 -3.473; C 3.167 1.002 -4.123; C 3.877 1.975 -3.414; C 3.670 2.107 -2.041; C 2.763 1.276 -1.380; C 2.047 0.308 -2.094; O 1.166 -0.544 -1.486; H 1.692 -0.591 -4.016; H 3.323 0.887 -5.200; H 4.588 2.626 -3.930; H 4.220 2.861 -1.471; H 2.615 1.382 -0.299", "run_times": ["ωB97X-D3(BJ) relaxations of a neutral species, with its vibrations, and its single points in four functionals and with spin–orbit coupling, and its ions at that structure, its Hartree–Fock orbitals and its dipole in small fields, in PySCF (15 atoms): 1,047 s on 8 vCPUs (AMD EPYC).", "ωB97X-D3(BJ) single points of a neutral and its cation, with the neutral's Hartree–Fock orbitals and G0W0 levels, in PySCF (15 atoms): 170 s on 8 vCPUs (AMD EPYC)."]}